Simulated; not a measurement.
{"material": "amorphous Si₄₃N₂₇C₂₁H₉ at 2.429 g/cm³", "nominal_atomic_percent": {"C": 21.0, "H": 9.0, "N": 27.0, "Si": 43.0}, "how_its_cells_were_made": "Learned potentials (NEPs) cooled 6 melts of about 109 atoms (starting temperature 3800 to 4000 K) at 8.2 to 35 K/ps, at the stated density. Of several coolings of each, the amorphous one of lowest energy was annealed by the learned potential PET-MAD. The amorphous ones were 4 from the NEP fitted to PBEsol. VASP, in r²SCAN+rVV10 without spin, then relaxed each glass's atoms at 0 K. Springs hindered gas molecules from forming while it was hot. The density is an input. So fast a quench leaves far more dangling bonds than a real film has, and the composition may really crystallise or unmix.", "cells": 4, "density": {"method": "It's an input.", "g_per_cm3": 2.43}, "pressure": {"method": "The static pressure at that density, in r²SCAN+rVV10 by our DFT code.", "known_error": "It was within 1.5 GPa of VASP's in 19 films. It depends on the quench, and isn't a prediction of a deposited film's stress.", "gpa": -8.0}, "thermal_conductivity": {"method": "Calculated by the harmonic theory of Allen and Feldman, in r²SCAN+rVV10 without spin, by our plane-wave PAW DFT code. That relaxed each cell's atoms again at its volume, to 0.003 eV/Å, and found its force constants by perturbation theory, at 500 eV and the k-point (¼, ¼, ¼). They were interpolated to 4×4×4 wavevectors, with the long-ranged forces of the Born charges. Those forces are left out in cell 4, where the filled and empty levels at that k-point, which may be a defect's, lie within 0.5 eV, and the levels there are smeared by 0.05 eV. A mode's diffusivity sums its couplings to the others by the heat flux, and we gave that sum's delta function a Gaussian's standard deviation of 1.6 to 1.8 meV, which is four spacings of the lower half of the modes. The modes have Bose–Einstein statistics, and the structure is frozen at every temperature. Anharmonicity, the long free paths of sound waves, any electrons' heat and a film's interfaces are left out.", "known_error": "It failed its check, and can read far too low. For 17 films of silicon nitride, silicon and carbon at room temperature, it gave a median 0.7 of the measured value, and 0.4 to 1.0 for eight in ten. It told them apart no better than one constant does. Hydrogenated silicon came out at a third of the measured value, and a bulk diamond-like carbon at under a tenth. Three carbon films read 0.8 to 1.5 at room temperature, and 0.4 to 0.9 at 100 K.", "numerical_tests": "In tests on ten networks' cells, more k-points moved the value at 300 K by 1% or less, and the Born charges' forces by up to 3%. Twice the atoms raised silicon's by 11%. VASP's force constants, with our own sum, agreed within about 1% in one cell.", "cautions": ["Some of these results are doubtful; see the notes after them."], "at_300_k_w_per_m_k": 1.08, "its_standard_error_over_the_cells": 0.009, "by_cell_at_300_k_w_per_m_k": {"1": 1.09, "2": 1.08, "3": 1.11, "4": 1.06}, "thermal_diffusivity_at_300_k_mm2_per_s": 0.585, "by_temperature_w_per_m_k": {"100 K": 0.43, "150 K": 0.673, "200 K": 0.854, "250 K": 0.986, "300 K": 1.08, "400 K": 1.21, "500 K": 1.28, "600 K": 1.33}, "notes_on_the_results": {"cautions": ["In every cell, halving or doubling the Gaussian changes the value at 100 K by 16 to 22%."]}}, "minimum_thermal_conductivity": {"method": "Cahill and Pohl's formula, for comparison, with the speeds of sound from Voigt's averages of VASP's r²SCAN+rVV10 elastic constants. For those a learned potential proposed how the ions follow a strain.", "known_error": "For 17 films, the value at 300 K was a median 0.75 of the measured one, and 0.55 to 1.5 for eight in ten. It told them apart no better than one constant does.", "longitudinal_and_transverse_speeds_km_per_s": [9.2, 5.69], "at_300_k_w_per_m_k": 1.5, "at_high_temperature_w_per_m_k": 2.1}, "thermodynamics": {"method": "Our harmonic sums over the same r²SCAN+rVV10 modes of our DFT code, at constant volume.", "known_error": "They weren't checked against measurements. They leave out anharmonicity, expansion, the glass transition and the configurational entropy.", "heat_capacity_j_per_g_k": {"100 K": 0.178, "150 K": 0.348, "200 K": 0.507, "250 K": 0.646, "300 K": 0.762, "400 K": 0.93, "500 K": 1.04, "600 K": 1.11}, "vibrational_entropy_at_300_k_j_per_k_and_mole_of_atoms": 10.4, "zero_point_energy_mev_per_atom": 115.0}, "vibrations": {"method": "Our sums over the same harmonic r²SCAN+rVV10 modes and Allen–Feldman diffusivities of our DFT code, with the cells pooled. A participation ratio is 1 where all atoms share a mode's energy equally.", "known_error": "They weren't checked against measurements. In four cells of various glasses, VASP's wavenumbers agreed within about 5 cm⁻¹ (root mean square). So small a cell describes the lowest band poorly, and overstates a localised mode's participation ratio.", "columns": ["per cent of the modes", "their mean diffusivity in mm²/s", "per cent of the conductivity at 300 K", "their mean participation ratio at Γ", "per cent of the infrared intensity at Γ, by the Born charges of cells 1, 2 and 3"], "by_wavenumber_per_cm": {"0 to 200": [7.4, 1.404, 30.3, 0.4, 0.4], "200 to 400": [26.4, 0.661, 44.4, 0.43, 2.9], "400 to 600": [21.2, 0.415, 17.3, 0.39, 10.3], "600 to 800": [19.8, 0.198, 5.1, 0.25, 42.0], "800 to 1000": [17.2, 0.187, 2.6, 0.18, 35.9], "1000 to 1200": [4.8, 0.088, 0.2, 0.06, 7.0], "1200 to 1400": [0.2, 0.001, 0.0, 0.02, 0.0], "1400 to 1600": [0.2, 0.0, 0.0, 0.01, 0.0], "2000 to 2200": [0.8, 0.002, 0.0, 0.01, 0.7], "2200 to 2400": [0.5, 0.0, 0.0, 0.01, 0.4], "2800 to 3000": [0.6, 0.0, 0.0, 0.01, 0.1], "3000 to 3200": [0.5, 0.0, 0.0, 0.01, 0.0], "3400 to 3600": [0.2, 0.0, 0.0, 0.01, 0.3], "3600 to 3800": [0.1, 0.0, 0.0, 0.01, 0.0]}}, "dielectric_response": {"method": "Perturbation theory in r²SCAN+rVV10 by our DFT code, on a shifted 2×2×2 mesh, with the ions' part from the harmonic modes at Γ. One soft mode can dominate that part in a cell, so these are medians over cells 1, 2 and 3.", "known_error": "These weren't checked against measurements, and defect levels in a quenched cell's gap can inflate them. In 16 cells the electronic constant was a median 7% above that of a method in VASP, and the static one 11%.", "electronic_dielectric_constant": 5.23, "static_dielectric_constant": 8.91, "mean_born_charges_e": {"C": -2.27, "H": -0.2, "N": -2.61, "Si": 2.81}}, "notes_on_the_results": {"remarks": ["2 of the 6 melts ended with crystallites or stacked layers, and are left out."]}, "run_times": ["r²SCAN+rVV10 relaxation, perturbation theory with a field and Allen–Feldman sums in our DFT code, 3 runs (107 to 111 atoms): 740 to 765 s each on 16 vCPUs (AMD EPYC).", "r²SCAN+rVV10 relaxation, perturbation theory and Allen–Feldman sums in our DFT code (107 atoms): 553 s on 16 vCPUs (AMD EPYC)."]}